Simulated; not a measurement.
{"formula": "ZnNiAs2O7", "space_group": "P2_1/c", "property": "band gap", "method": {"name": "HSE06, without phonons or spin–orbit coupling", "program": "dft", "known_error": "In our tests on 44 magnetic insulators of 3d metals, HSE06 missed the measured gap, mostly an edge of absorption, by 0.7 eV on average, and was usually too wide."}, "notes": ["Excitations within a partly filled d shell can absorb light far below this gap.", "Coordinates of k are in the reciprocal axes of the conventional cell.", "The remaining notes are on the crystal's structure and ground state.", "r²SCAN+U can choose the wrong magnetic order, or give one to a crystal that really has none."], "structure": {"cell": {"a": 7.173, "b": 8.508, "c": 9.54, "beta": 113.97}, "sites": [["Zn", "4e", 0.2337, 0.0666, 0.1135], ["Ni", "4e", 0.3089, 0.0647, 0.6773], ["As", "4e", 0.0509, 0.7367, 0.735], ["As", "4e", 0.4753, 0.7253, 0.0368], ["O", "4e", 0.022, 0.595, 0.6054], ["O", "4e", 0.1123, 0.5907, 0.1881], ["O", "4e", 0.1505, 0.2451, 0.7172], ["O", "4e", 0.2372, 0.6652, 0.9062], ["O", "4e", 0.3687, 0.2397, 0.5551], ["O", "4e", 0.4547, 0.6014, 0.6143], ["O", "4e", 0.4781, 0.0742, 0.3409]], "relaxed_in": "r²SCAN+U (U = 2.4 eV on Ni)", "starting_structure": "a calculated one from the Materials Project"}, "values": {"band_gap_eV": 4.16, "gap_type": "indirect", "valence_top_at": "zone-boundary point k = (0.5, 0, 0)", "conduction_bottom_at": "Γ", "least_direct_gap_eV": 4.25, "least_direct_gap_at": "Γ", "sizes_of_the_largest_moments_within_atomic_spheres_μB": {"Ni": 1.71}}, "ground_state": {"method": "r²SCAN+U", "program": "dft", "energy_above_hull_meV_per_atom": 21, "band_gap_eV": 3.0, "magnetic_order": "antiferromagnetic"}, "run_times": {"this_property": ["HSE06 single point with band energies (44 atoms, 20 k-points, bands at 6 k-points, spin-polarised): 2.3 min on 32 vCPUs (AMD EPYC)."]}}